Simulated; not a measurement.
{"formula": "LiCaSnN", "space_group": "I4mm", "property": "Bader charges", "method": {"name": "r²SCAN, with Bader's analysis of the density", "program": "our DFT code", "known_error": "In our tests on over 100 crystals, our DFT code's and VASP's mean charges of an element differed by 0.01 e in the median, and by about 0.3 e at most, in perchlorates, where our DFT code's match a calculation with all the electrons."}, "notes": ["A Bader charge is not an oxidation state: in a salt it's usually smaller, and in an alloy it also counts how the atoms share the space.", "Our own script averages the atoms' charges, and gives any maximum of the density on a bond between two like atoms of a non-metal or metalloid to those atoms.", "Electrons between the atoms, as in an electride, count as an atom's unless the density has a maximum there.", "The values leave out spin–orbit coupling."], "values": {"mean_charges_e": {"Li": 0.86, "Ca": 1.44, "Sn": -0.44, "N": -1.85}, "mean_basin_volumes_Å3": {"Li": 3.6, "Ca": 13.0, "Sn": 34.4, "N": 18.8}}, "structure": {"cell": {"a": 3.56, "c": 11.003}, "sites": [["Li", "2a", 0, 0, 0], ["Ca", "2a", 0, 0, 0.3292], ["Sn", "2a", 0, 0, 0.6357], ["N", "2a", 0, 0, 0.8255]], "relaxed_in": "r²SCAN", "starting_structure": "a calculated one from the Alexandria database"}, "ground_state": {"method": "r²SCAN", "program": "our DFT code", "energy_above_hull_meV_per_atom": 0, "magnetic_order": "none"}, "run_times": {"this_property": ["Our DFT code, r²SCAN single point with Bader charges (4 atoms, 3,087 k-points): 22 s on 4 vCPUs (Intel Xeon)."]}}